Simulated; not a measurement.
{"material": "amorphous Ti₀.₇Hf₀.₃O₂ on InGaAs₂", "family": "amorphous insulators on silicon, germanium and other cubic channels", "design": {"channel": "InGaAs2", "host": "Ti", "guest": "Hf", "share": 0.3, "nitrogen": 0}, "what": "one cell of amorphous Ti₀.₇Hf₀.₃O₂", "formula": "Hf10Ti24O68", "method": "Quenched from the melt with the learned potential PET-MAD, which also gave the vibrations, and relaxed with its cell in r²SCAN (our DFT code). The gap with vibrations is from one snapshot, so its difference from the gap at rest is noisy. A gap is at Γ. It passes over one filled level for every 20 anions, and up to as many empty ones that are spread over fewer than ten atoms. The number of empty levels that are passed over is 3 in r²SCAN, 2 in HSE06, and in dielectric-dependent PBE0 2 at rest and 3 in the snapshot. So those four gaps may not all end on the same level. With 2 empty levels passed over in each, and the same filled ones, the gaps would be 3.44, 4.65, 5.24 and 5.13 eV. Our DFT code is version 0.2.0, and VASP is version 6.6.1, in our patched build r10. PET-MAD gives forces in two ways, as the gradient of its energy and by a quicker direct prediction, which needn't agree with it. This cell was quenched with the gradient, and the glasses in the method's own check against measurements with the direct forces. The optical permittivity is from r²SCAN in VASP.", "check_against_measurements": {"summary": "This method failed its check, against internal photoemission from one group on 12 channels and photoemission from seven groups on silicon. Between channels, a change in the insulator's conduction edge over the channel's valence edge was 0.68 eV off (root mean square), where 0.5 was allowed and predicting no change gives 0.70. A change of insulator was 0.69 eV off for electrons, against 0.64, and 0.87 for holes, against 0.92. Without silica, both were about twice as far off as predicting no change. Against internal photoemission, the conduction edges of insulators other than silica lay 0.5 eV too low on silicon, on average, and 0.5 eV too high on germanium. Barriers for holes were 0.7 eV too high on average, and Al₂O₃'s and HfO₂'s on silicon 0.9 to 2.3 eV too high. Nine of the alloy channels weren't compared, SiGe among them. The channel's gap, which the barrier for electrons subtracts, is unchecked, as are the density, the permittivity and the bonds.", "properties": {}}, "caveats": ["By our own rule, a cell is partly crystallised if its cations' strongest Bragg peak is over half a perfect crystal's. Glassy ones have 0.15 to 0.4 of it, and some lie between.", "The hybrid's gaps of these glasses can miss those of real films by about 2 eV either way. Silica's is 9.9 eV against a measured 8.9 (Afanas'ev and Stesmans, 2000)."], "quench_ps": 13.8, "partly_crystallised": false, "density_g_cm3": 4.709, "optical_permittivity_zz": 4.317, "gap_ev": {"r2scan": 3.543, "hse06": 4.654, "dielectric_dependent_pbe0": 5.244, "dielectric_dependent_pbe0_with_vibrations": 5.174}, "cations": {"Hf": {"anions_around": 6.1, "median_bond_angstrom": 2.093}, "Ti": {"anions_around": 5.333, "median_bond_angstrom": 1.898}}, "largest_force_left_ev_angstrom": 0.039, "structure_from_learned_potential": {"lattice_angstrom": [[11.231, 0.0, 0.0], [0.0, 11.231, 0.0], [0.0, 0.0, 11.231]], "sites_fractional": [["O", 0.6085, 0.8062, 0.0307], ["Hf", 0.1324, 0.6083, 0.3851], ["Ti", 0.55, 0.8763, 0.6646], ["O", 0.153, 0.5462, 0.8304], ["Hf", 0.8985, 0.8927, 0.3844], ["O", 0.0468, 0.6718, 0.218], ["O", 0.537, 0.663, 0.3695], ["Hf", 0.7893, 0.1578, 0.9608], ["O", 0.8804, 0.6217, 0.6537], ["O", 0.0914, 0.1054, 0.7484], ["Ti", 0.0621, 0.1008, 0.9121], ["O", 0.4984, 0.8919, 0.8145], ["O", 0.7204, 0.2871, 0.8486], ["O", 0.4591, 0.0303, 0.0304], ["O", 0.8612, 0.2065, 0.3767], ["Ti", 0.572, 0.9522, 0.9518], ["O", 0.5262, 0.6049, 0.8736], ["O", 0.4125, 0.2723, 0.9337], ["Ti", 0.7631, 0.4475, 0.829], ["O", 0.1735, 0.767, 0.99], ["O", 0.226, 0.1051, 0.9573], ["Ti", 0.9306, 0.617, 0.1216], ["O", 0.2807, 0.7349, 0.4123], ["O", 0.2005, 0.8882, 0.2409], ["O", 0.9167, 0.4326, 0.8099], ["O", 0.0143, 0.5513, 0.0007], ["O", 0.2852, 0.2538, 0.6264], ["O", 0.3787, 0.6631, 0.6435], ["O", 0.7727, 0.2576, 0.1055], ["O", 0.0163, 0.2009, 0.5387], ["Ti", 0.9624, 0.4933, 0.5856], ["Ti", 0.5133, 0.5722, 0.7183], ["Ti", 0.353, 0.1547, 0.0295], ["O", 0.1818, 0.7372, 0.746], ["O", 0.9068, 0.8601, 0.5793], ["O", 0.9733, 0.2353, 0.9494], ["O", 0.5786, 0.563, 0.1479], ["Ti", 0.8563, 0.9167, 0.7648], ["O", 0.0508, 0.7844, 0.4199], ["Ti", 0.1761, 0.3372, 0.2132], ["O", 0.4906, 0.2764, 0.702], ["O", 0.7124, 0.8758, 0.6657], ["O", 0.1025, 0.6295, 0.577], ["O", 0.4057, 0.2922, 0.4187], ["O", 0.7457, 0.5459, 0.956], ["Ti", 0.0386, 0.1766, 0.3728], ["Hf", 0.0796, 0.8504, 0.1229], ["O", 0.8312, 0.3731, 0.5765], ["O", 0.0777, 0.3984, 0.6464], ["Ti", 0.1304, 0.2395, 0.6674], ["Hf", 0.6879, 0.6006, 0.2953], ["O", 0.0407, 0.0168, 0.3729], ["Ti", 0.3557, 0.3109, 0.7883], ["Ti", 0.6191, 0.6338, 0.0163], ["O", 0.6642, 0.2306, 0.5216], ["Ti", 0.229, 0.5909, 0.6844], ["O", 0.1945, 0.4805, 0.2738], ["O", 0.6833, 0.4041, 0.3412], ["Ti", 0.3687, 0.3858, 0.5408], ["Ti", 0.0669, 0.7979, 0.6192], ["O", 0.8962, 0.0405, 0.8666], ["O", 0.5168, 0.0979, 0.337], ["O", 0.1884, 0.3017, 0.8207], ["O", 0.266, 0.5012, 0.5066], ["Ti", 0.4324, 0.7114, 0.4812], ["Hf", 0.7655, 0.7219, 0.569], ["O", 0.7274, 0.5633, 0.4808], ["O", 0.4735, 0.8606, 0.5135], ["Hf", 0.6346, 0.1787, 0.7145], ["O", 0.0129, 0.2879, 0.2358], ["Ti", 0.3584, 0.1582, 0.3403], ["Hf", 0.8307, 0.3312, 0.2464], ["O", 0.9902, 0.5044, 0.4297], ["Hf", 0.0677, 0.4014, 0.9138], ["Ti", 0.8477, 0.2135, 0.5442], ["Ti", 0.6164, 0.0761, 0.457], ["O", 0.1657, 0.3597, 0.0569], ["O", 0.9473, 0.7577, 0.014], ["O", 0.657, 0.4788, 0.7051], ["O", 0.3198, 0.2118, 0.1833], ["Ti", 0.201, 0.8962, 0.4028], ["O", 0.7199, 0.0144, 0.0532], ["O", 0.7748, 0.8451, 0.879], ["Ti", 0.6651, 0.4193, 0.5077], ["O", 0.1682, 0.904, 0.574], ["O", 0.3619, 0.4655, 0.7308], ["O", 0.7503, 0.0, 0.4213], ["O", 0.5116, 0.4722, 0.54], ["Hf", 0.7947, 0.8524, 0.0608], ["O", 0.5902, 0.6999, 0.6318], ["O", 0.1889, 0.231, 0.3599], ["O", 0.2976, 0.0276, 0.4105], ["O", 0.6431, 0.0772, 0.8581], ["O", 0.7654, 0.6951, 0.1469], ["O", 0.0424, 0.9958, 0.0355], ["O", 0.9916, 0.8214, 0.7831], ["Ti", 0.0811, 0.6995, 0.8875], ["O", 0.9078, 0.8884, 0.2057], ["O", 0.8062, 0.119, 0.6648], ["O", 0.8517, 0.5047, 0.2158], ["O", 0.5591, 0.0432, 0.6135], ["O", 0.7841, 0.7507, 0.3893]]}, "structure_after_r2scan": {"lattice_angstrom": [[11.244, 0.199, -0.062], [0.199, 11.296, -0.0], [-0.062, -0.0, 11.17]], "sites_fractional": [["O", 0.6114, 0.8112, 0.0265], ["Hf", 0.134, 0.6044, 0.3891], ["Ti", 0.5481, 0.8853, 0.6599], ["O", 0.1441, 0.5412, 0.8261], ["Hf", 0.9007, 0.8908, 0.3838], ["O", 0.0468, 0.6662, 0.2191], ["O", 0.5426, 0.6741, 0.3714], ["Hf", 0.7865, 0.1594, 0.9604], ["O", 0.8782, 0.6231, 0.6584], ["O", 0.0925, 0.108, 0.751], ["Ti", 0.0602, 0.0966, 0.9134], ["O", 0.4998, 0.9011, 0.8104], ["O", 0.7188, 0.2902, 0.8462], ["O", 0.4572, 0.03, 0.0316], ["O", 0.8607, 0.2081, 0.3761], ["Ti", 0.5737, 0.9579, 0.949], ["O", 0.5297, 0.6115, 0.8736], ["O", 0.4169, 0.2642, 0.9298], ["Ti", 0.7607, 0.4493, 0.8305], ["O", 0.1736, 0.75, 0.9926], ["O", 0.2223, 0.1099, 0.9625], ["Ti", 0.9301, 0.6141, 0.1221], ["O", 0.2807, 0.7272, 0.4168], ["O", 0.1999, 0.8779, 0.2421], ["O", 0.9129, 0.429, 0.8106], ["O", 0.012, 0.5453, 0.0018], ["O", 0.2876, 0.2521, 0.6287], ["O", 0.3772, 0.6596, 0.6436], ["O", 0.7721, 0.2586, 0.1063], ["O", 0.0176, 0.1956, 0.538], ["Ti", 0.9595, 0.4954, 0.5848], ["Ti", 0.5129, 0.5767, 0.719], ["Ti", 0.3516, 0.156, 0.0307], ["O", 0.1817, 0.7333, 0.748], ["O", 0.906, 0.8582, 0.5783], ["O", 0.9731, 0.2335, 0.9521], ["O", 0.5813, 0.5718, 0.1489], ["Ti", 0.8547, 0.9198, 0.762], ["O", 0.0532, 0.782, 0.421], ["Ti", 0.1759, 0.3332, 0.2161], ["O", 0.4894, 0.2867, 0.6888], ["O", 0.7108, 0.8788, 0.6604], ["O", 0.0993, 0.6272, 0.5798], ["O", 0.4063, 0.2855, 0.4205], ["O", 0.7495, 0.5468, 0.9601], ["Ti", 0.0386, 0.1727, 0.3718], ["Hf", 0.081, 0.8403, 0.1225], ["O", 0.8327, 0.375, 0.5747], ["O", 0.0715, 0.3919, 0.6438], ["Ti", 0.1326, 0.238, 0.6669], ["Hf", 0.6916, 0.6068, 0.2956], ["O", 0.0397, 0.014, 0.3704], ["Ti", 0.3557, 0.3132, 0.7884], ["Ti", 0.6218, 0.6396, 0.0168], ["O", 0.665, 0.2394, 0.5193], ["Ti", 0.23, 0.5867, 0.6859], ["O", 0.1964, 0.4733, 0.2792], ["O", 0.6843, 0.4108, 0.3402], ["Ti", 0.3775, 0.3789, 0.5439], ["Ti", 0.0672, 0.7967, 0.6199], ["O", 0.8941, 0.0423, 0.866], ["O", 0.5161, 0.092, 0.3354], ["O", 0.1916, 0.3039, 0.8192], ["O", 0.2635, 0.493, 0.5188], ["Ti", 0.4354, 0.7115, 0.4855], ["Hf", 0.7644, 0.7244, 0.5688], ["O", 0.7301, 0.5669, 0.4812], ["O", 0.4566, 0.8623, 0.5208], ["Hf", 0.6338, 0.1853, 0.7119], ["O", 0.0122, 0.2887, 0.2374], ["Ti", 0.3574, 0.1511, 0.3425], ["Hf", 0.8304, 0.3337, 0.2461], ["O", 0.9895, 0.5084, 0.429], ["Hf", 0.0659, 0.3969, 0.9145], ["Ti", 0.8504, 0.2159, 0.5445], ["Ti", 0.6226, 0.087, 0.453], ["O", 0.1674, 0.355, 0.058], ["O", 0.9465, 0.7537, 0.0113], ["O", 0.6574, 0.481, 0.7015], ["O", 0.3214, 0.2106, 0.1867], ["Ti", 0.203, 0.89, 0.4037], ["O", 0.72, 0.0165, 0.0505], ["O", 0.7727, 0.8519, 0.8757], ["Ti", 0.6661, 0.4253, 0.5068], ["O", 0.1637, 0.9035, 0.5746], ["O", 0.3653, 0.4696, 0.7435], ["O", 0.7547, 0.0038, 0.4198], ["O", 0.5097, 0.4777, 0.5357], ["Hf", 0.7961, 0.853, 0.0591], ["O", 0.5876, 0.705, 0.6312], ["O", 0.1881, 0.2249, 0.3616], ["O", 0.2968, 0.0204, 0.4068], ["O", 0.6384, 0.0854, 0.8568], ["O", 0.7666, 0.6981, 0.1467], ["O", 0.0472, 0.9847, 0.0306], ["O", 0.9906, 0.8221, 0.7836], ["Ti", 0.0779, 0.6941, 0.8867], ["O", 0.9103, 0.8856, 0.2037], ["O", 0.8037, 0.1204, 0.6622], ["O", 0.8519, 0.5053, 0.2161], ["O", 0.5619, 0.0511, 0.6059], ["O", 0.7869, 0.7532, 0.3891]]}, "run_times": ["r²SCAN and HSE06 on the channel's crystal in our DFT code (8 atoms): 279 s on 16 vCPUs (AMD EPYC).", "melt and quench of the insulator on the channel with PET-MAD, 10 runs (241 atoms): 1,043 to 1,632 s each on 16 vCPUs (AMD EPYC).", "r²SCAN relaxation of the stack in our DFT code, 10 runs (241 atoms): 284 to 987 s each on 16 vCPUs (AMD EPYC, Intel Xeon).", "melt, quench and vibrations of the glass with PET-MAD, on its energy's gradient, 6 runs (102 atoms): 4,078 to 4,319 s each on 4 vCPUs (AMD EPYC).", "r²SCAN relaxation of the glass in our DFT code, 6 runs (102 atoms): 180 to 432 s each on 16 vCPUs (AMD EPYC).", "levels of the glass in our DFT code, once with HSE06 and twice with dielectric-dependent PBE0, 6 runs (102 atoms): 377 to 1,117 s each on 16 vCPUs (AMD EPYC, Intel Xeon)."]}